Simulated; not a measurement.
{"step": "SiCl2* → SiCl* + Cl*", "covered_by": "Si*, 16 in the cell, or 14.3 a nm²", "face": "Mo(110)", "about": "Part of a network of reactions for the thermal atomic layer deposition of Mo on itself. The slab was cut from the crystal at rev-vdW-DF2's lattice (a = 3.149 Å), and is 6.7 Å thick, with its lowest 50% of atoms held. In rev-vdW-DF2's tests of this slab with Cl, CO and an adatom, a finer k-mesh than the energies' moved an energy of adsorption by up to 0.03 eV (1.5%), a wider cell (where the site was the same) by 0.02 eV (0.8%), and more held layers by 0.02 eV (0.9%), where the percentages are of those energies' mean size. ", "method": "Plane-wave PAW DFT in our DFT code. rev-vdW-DF2 made the structures and vibrations, from starts that learned potentials proposed, and r²SCAN+rVV10, optB88-vdW and RPBE are single points on those structures. optB88-vdW is close kin to rev-vdW-DF2, so their agreement shows little. RPBE has no dispersion, so it binds large fragments too weakly, to the slab and to each other. A star marks what is adsorbed. Energies are electronic, with no zero-point energy unless they say so. PET-MAD ran with D3 dispersion. The slab is Mo64, with its lowest 32 atoms held, in a cell of 1.12 nm² by 25 Å, with a dipole correction. Its k-mesh is 2×2 shifted for structures and 3×3 for energies, which are extrapolated from a Gaussian smearing of 0.2 eV. Each energy had a search for lower electronic states. rev-vdW-DF2's also tested for a magnet, and the other methods have spin only where it found one. In a bond or a structure the slab's atoms are marked (s) and the layer's (l), and z is from the slab's highest atom under the layer alone. Atoms count as bonded within 1.22 times the sum of their covalent radii plus 0.1 Å, and hollows of different stacking aren't told apart. Wavenumbers are with the slab held still, so by the reduced mass the stretch of a bond to one of its atoms is too low, by up to about half where that atom is much the lighter. The layer is held still too, so the stretch of a heavy atom's bond to one of its light atoms can be several times too low. The layer serves as the surface. Its atoms stay near their places in the lowest arrangement found in which all touch the slab, and none of the slab's moves by over about 1.8 Å. Each energy is taken against that layer alone. Whatever the equation names is added to the whole layer. Whether such a layer would form, or last at a process's temperature, isn't tested here. Each reactant and product is at its lowest found, in a cell of its own with the whole layer.", "the_layer_alone_in_rev-vdW-DF2": {"copies_by_their_bonds": {"Si to 3 Mo": 9, "Si to 4 Mo": 5, "Si to 2 Mo": 2}, "contacts_of_bonding_length_between_copies": {"Si–Si": 26}}, "search": "The learned potential PET-MAD began 18 scans and 40 guesses with the bonds half made, and refined the lowest. DFT tried 3 of its lowest paths, and a lower one may exist. Moves between sites are taken to be faster than the step.", "known_errors": ["Against 15 barriers of small molecules on Ru, Rh, Ir and NiAl, derived from measurements (three are those of functionals that match molecular beams, one of them RPBE), the mean absolute error was 0.41 eV (46% of the mean size) in rev-vdW-DF2, 0.50 (55%) in r²SCAN+rVV10, 0.35 (39%) in optB88-vdW and 0.16 (18%) in RPBE. On average rev-vdW-DF2 put the 7 from the gas 0.56 eV (77%) too low, the 5 splittings on the surface 0.29 eV (31%) too low and the 3 recombinations 0.28 eV (22%) too high. In rev-vdW-DF2, 29 differences between them of over 0.2 eV (0.87 on average) were 58% off, and 86% had the right sign. So rev-vdW-DF2 missed our pass mark (0.2 eV and 25%, with differences under 50% off and 85% right in sign). RPBE met it. Trends between faces are barely tested. No measured case had a halogen, a precursor or a large ligand, or was on Mo or a silicide.", "That check is of clean faces. Among spectators only two values were checked, water's binding among O on Ru and CO's barrier to burning among O on Rh (with 0.44 of a layer, against the measured 0.5), and the mean absolute error was 0.18 eV (20% of the mean size) in rev-vdW-DF2, 0.33 (37%) in r²SCAN+rVV10, 0.18 (21%) in optB88-vdW and 0.27 (30%) in RPBE. These are too few for a pass.", "A lower arrangement may exist. A fragment that is no step's reactant has seldom had such a start.", "Of 161 random states and tops on covered faces, a search twice as long from another seed found one lower by over 0.1 eV for 29 (18%), by 1.12 eV at most, and only a higher one for 25. It found one for 1 of the 2 that had none.", "In 14 random cases with no spin in the narrower cells, VASP's r²SCAN+rVV10 gave the saddles' heights over their two ends within 0.008 eV of this program's on average (1.0% of their mean size), and 0.04 eV at worst."], "outcome": "The top is a saddle that was converged on DFT's forces, with a negative curvature along its mode. DFT relaxations from its two sides gave the structures before and after it. Those could stop at 0.05 eV/Å, so either may be a shelf and no true minimum.", "top_above_the_reactants_eV": {"covered": {"rev-vdW-DF2": 0.62, "r²SCAN+rVV10": 0.64, "optB88-vdW": 0.76, "RPBE": 0.45, "range": "0.31 eV, 50% of their mean size (0.14 eV without RPBE)"}, "clean": {"rev-vdW-DF2": 0.0, "r²SCAN+rVV10": 0.02, "optB88-vdW": 0.0, "RPBE": 0.02}}, "top_above_the_free_molecule_eV": {"covered": {"rev-vdW-DF2": -1.24, "r²SCAN+rVV10": -1.56, "optB88-vdW": -1.17, "RPBE": -0.54, "range": "1.02 eV, 90% of their mean size (0.39 eV without RPBE)", "signs": "agree"}, "clean": {"rev-vdW-DF2": -3.06, "r²SCAN+rVV10": -3.45, "optB88-vdW": -2.98, "RPBE": -2.09}}, "top_above_the_products_eV": {"covered": {"rev-vdW-DF2": 0.8, "r²SCAN+rVV10": 1.0, "optB88-vdW": 0.74, "RPBE": 0.78, "range": "0.26 eV, 31% of their mean size (0.26 eV without RPBE)"}, "clean": {"rev-vdW-DF2": 1.33, "r²SCAN+rVV10": 1.52, "optB88-vdW": 1.32, "RPBE": 1.48}}, "reaction_energy_eV": {"covered": {"rev-vdW-DF2": -0.17, "r²SCAN+rVV10": -0.36, "optB88-vdW": 0.02, "RPBE": -0.33, "range": "0.38 eV, 173% of their mean size (0.38 eV without RPBE)", "signs": "too near zero to tell"}, "clean": {"rev-vdW-DF2": -1.32, "r²SCAN+rVV10": -1.5, "optB88-vdW": -1.32, "RPBE": -1.46}}, "rise_of_the_top_from_the_clean_face_eV": {"rev-vdW-DF2": 1.82, "r²SCAN+rVV10": 1.89, "optB88-vdW": 1.81, "RPBE": 1.56, "range": "0.33 eV, 19% of their mean size (0.08 eV without RPBE)", "signs": "agree"}, "rates": {"about": "By transition-state theory, at kT/h over the highest in free energy of the top and the two sides, with no tunnelling, diffusion or count of equivalent paths. Where two fragments meet, a constant is per site, and is to be multiplied by both coverages. The adsorbate's atoms vibrate harmonically on a rigid slab, with imaginary modes and those under 50 cm⁻¹ raised to that, which understates the entropy of what is loosely bound. They leave out the layer's own vibrations and the entropy of its arrangements.", "°C": [200, 300, 400], "forward": {"rev-vdW-DF2_zero_point_change_to_the_top_eV": -0.02, "rev-vdW-DF2_prefactor_over_the_top_at_300_°C_per_s": "4.1e+12", "log10_rate_constant_per_s": {"rev-vdW-DF2": [6.2, 7.3, 8.1], "r²SCAN+rVV10": [6.0, 7.2, 8.0], "optB88-vdW": [4.7, 6.1, 7.1], "RPBE": [8.0, 8.9, 9.4], "range": [3.3, 2.8, 2.3], "range_without_RPBE": [1.5, 1.2, 1.0]}}, "backward": {"rev-vdW-DF2_zero_point_change_to_the_top_eV": -0.02, "rev-vdW-DF2_prefactor_over_the_top_at_300_°C_per_s": "5.7e+12", "log10_rate_constant_per_s": {"rev-vdW-DF2": [4.4, 5.9, 7.0], "r²SCAN+rVV10": [2.3, 4.1, 5.4], "optB88-vdW": [5.0, 6.4, 7.4], "RPBE": [4.6, 6.1, 7.1], "range": [2.7, 2.3, 2.0], "range_without_RPBE": [2.7, 2.3, 2.0]}}, "from_the_gas": {"about": "Of an ideal gas that is trapped at every collision, and then either leaves or takes this step, on 15 sites a nm².", "collisions_per_site_and_s_at_10_Pa": [8100.0, 7400.0, 6800.0], "log10_chance_per_collision": {"rev-vdW-DF2": [0.0, 0.0, 0.0], "r²SCAN+rVV10": [0.0, 0.0, 0.0], "optB88-vdW": [0.0, 0.0, 0.0], "RPBE": [-0.1, -0.5, -1.0], "range": [0.1, 0.5, 1.0], "range_without_RPBE": [0.0, 0.0, 0.0]}}}, "in_rev-vdW-DF2": {"apart": {"SiCl2*": "Si to 2 Si", "Cl*": "Cl to 1 Si", "SiCl*": "Si to 3 Si"}, "along_the_path": {"before": {"eV_against_the_top_on_the_structures_mesh": -0.45, "parting_Si2–Cl3_Å": 2.08, "bonded": "Si to 2 Si"}, "top": {"eV_against_the_top_on_the_structures_mesh": 0.0, "parting_Si2–Cl3_Å": 2.45, "bonded": "Si to 3 Si; Cl to 1 Si"}, "after": {"eV_against_the_top_on_the_structures_mesh": -0.27, "parting_Si2–Cl3_Å": 3.38, "bonded": "Si to 3 Si; Cl to 1 Si"}}, "at_the_top": {"bonds_to_the_slab_Å": {"Si2–Si(l)": [2.36, 2.37, 2.6], "Cl3–Si(l)": [2.45]}, "own_bonds_Å": {"Cl1–Si2": 2.07, "Si2–Cl3": 2.45}, "bader_charge_e": -0.32, "bader_charges_e": {"Cl1": -0.71, "Si2": 1.01, "Cl3": -0.62}, "work_function_eV": {"the_layer_alone": 4.97, "with_it": 5.04}, "wavenumbers_cm-1": "134i 49 76 91 144 180 231 311 544", "structure_Å": "Cl1 0.00 0.00 5.44; Si2 -0.15 -0.78 3.54; Cl3 -0.84 -3.00 4.32; Si(l) 0.24 1.13 1.83; Si(l) 1.54 -1.46 2.02; Si(l) -1.81 -0.98 1.88; Si(l) -1.23 -3.76 2.02"}}, "doubts": ["Some of these results are doubtful; see the notes after them."], "notes_on_the_results": {"doubts": ["SiCl2* moves distant atoms of the slab or the layer by up to 0.48 Å, so its energy may include a change of the face itself.", "In rev-vdW-DF2 2 of 3 starts of SiCl* on the clean face didn't stay as they were. The lowest of those became Cl* + Si*, 0.85 eV below the given state, which may be short-lived."]}, "run_times": ["a search for a fragment's layers with the learned potential PET-MAD (89 atoms): 1,412 s on 16 vCPUs (AMD EPYC).", "anneals by molecular dynamics, and relaxations with a learned potential, and not DFT (80 atoms): 109 s on one shared H100.", "relaxations with a learned potential, and not DFT (80 atoms): 2 s on one shared H100.", "rev-vdW-DF2 relaxation of a slab in our DFT code, 5 runs (80 atoms): 53 to 77 s each on 16 vCPUs (AMD EPYC).", "rev-vdW-DF2 single point on a slab in our DFT code, with a search for lower electronic states, 4 runs (80 to 83 atoms): 26 to 808 s each on 16 vCPUs (AMD EPYC, Intel Xeon).", "a search for a fragment's poses with the learned potential PET-MAD (83 atoms): 710 s on 16 vCPUs (Intel Xeon).", "a search for a step's saddles with the learned potential PET-MAD (83 atoms): 1,458 s on 16 vCPUs (AMD EPYC).", "rev-vdW-DF2 search for a saddle and its ends in our DFT code, with the learned potential PET-MAD choosing the steps (83 atoms): 1,443 s on 16 vCPUs (Intel Xeon).", "r²SCAN+rVV10 single point on a slab in our DFT code, with a search for lower electronic states, 2 runs (80 to 83 atoms): 167 to 474 s each on 16 vCPUs (AMD EPYC, Intel Xeon).", "optB88-vdW single point on a slab in our DFT code, with a search for lower electronic states, 2 runs (80 to 83 atoms): 47 to 70 s each on 16 vCPUs (AMD EPYC, Intel Xeon).", "RPBE single point on a slab in our DFT code, with a search for lower electronic states, 2 runs (80 to 83 atoms): 63 to 78 s each on 16 vCPUs (AMD EPYC).", "rev-vdW-DF2 force constants of an adsorbate by finite differences in our DFT code (83 atoms): 832 s on 16 vCPUs (Intel Xeon)."]}